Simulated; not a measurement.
{"formula": "Hf3Mn2Co7", "space_group": "R-3m", "property": "magnetocrystalline anisotropy and orbital moments", "method": {"name": "r²SCAN with spin–orbit coupling, in the projected form, by second variation, summed by tetrahedra, without the spins' canting", "program": "dft", "known_error": "On 20 ferromagnetic metals in our tests, given their measured structures and orders, it had the measured easy direction for 16 and the anisotropy constant within a factor of two for 10, but another order can reverse its sign. r²SCAN has no unique form for spins that can tilt. On 60 random magnets with small cells, in the DFT code but with smearing, older PAW data and coarser k-meshes, the spin–orbit part in its multicollinear form, which we trust less, differed from the projected form's by a median of 21%, and had the other sign for 6."}, "notes": ["These values belong to the calculated collinear order, which may well not be the real one, and another order would have others.", "The anisotropy is for 0 K, and includes the dipolar energy. We haven't tested the orbital moments against measurements.", "An element's sites are numbered as they come in the structure.", "The remaining notes are on the crystal's structure and ground state.", "r²SCAN puts the magnetic metals Cr, Fe and Co too low in energy beside many of their compounds, so one that has been made can seem unstable, most of all where that element is among its competing phases.", "r²SCAN can give a metal moments that are too large, or that the real one lacks, and can choose the wrong order."], "caution": "Some of these results are doubtful; see the notes after them.", "values": {"anisotropy_constant_MJ_per_m3": 0.11, "anisotropy_energy_meV_per_magnetic_atom": 0.012, "easy_axis": "c", "direction_is_clear_of_the_k_point_error": false, "spin_magnetisation_T": 1.03, "orbital_moments_μB": {"spins along c": {"Hf1": -0.027, "Hf2": -0.053, "Mn": 0.004, "Co1": 0.131, "Co2": 0.097}, "spins along a": {"Hf1": -0.049, "Hf2": -0.04, "Mn": 0.014, "Co1": 0.076, "Co2": 0.093}}}, "structure": {"cell": {"a": 4.915, "c": 23.311}, "sites": [["Hf", "3a", 0, 0, 0], ["Hf", "6c", 0, 0, 0.1414], ["Mn", "6c", 0, 0, 0.3339], ["Co", "3b", 0, 0, 0.5], ["Co", "18h", 0.1647, 0.8353, 0.2475]], "relaxed_in": "r²SCAN", "starting_structure": "a calculated one from the Alexandria database"}, "ground_state": {"method": "r²SCAN", "program": "dft", "energy_above_hull_meV_per_atom": 100, "magnetic_order": "ferromagnetic"}, "notes_on_the_results": {"notes": ["Spin–orbit coupling is added to the collinear state by second variation. In r²SCAN the spin moments within atomic spheres are Hf1 −0.30, Hf2 −0.32, Mn 3.11, Co1 1.74, Co2 1.49 μB. The magnetic atoms are taken to be those of Mn, Co1 and Co2.", "The easy axis comes out as c. Spins at right angles to it, along a, cost 0.0122 meV per magnetic atom more, so K = 0.109 MJ/m³, to within about 0.208 from the k-points and how they are summed. K is too near its error, so which direction is easier isn't settled.", "In meV per magnetic atom, the energy along a less that along c is made of −0.049 from spin–orbit coupling in second variation with smearing, +0.047 from removing the smearing and +0.014 from the dipolar fields between the atoms (without a sample's shape). Half the change in each element's spin–orbit energy is Hf −0.077, Mn −0.108, Co +0.121. That splits what two elements cause together equally between them, and would add up to the first part if second order were exact. The shares leave out what removing the smearing adds, so they are at best a rough guide to which element causes the anisotropy.", "Orbital moments are means over a site's atoms, projected on orthogonalised (Löwdin) atomic orbitals, in second variation, and positive where parallel to the atom's spin.", "The anisotropy field 2|K|/M would be 0.264 T and the hardness 0.36, but no field, magnetic hardness or energy product is given as a value, since K's sign isn't settled.", "The elements' parts nearly cancel, so second variation may be far off a self-consistent result.", "The dipolar part is summed over the spin density of the run without spin–orbit coupling. It leaves out each atom's field on itself, taking an atom to be all the points that lie nearest to it. With touching spheres as the atoms, it would be +0.0144 meV per magnetic atom, in place of +0.0142.", "In its projected form, r²SCAN sees the spin density only along the direction that is being tested, so a tilt of the spins away from that direction has no exchange field. Symmetry lets the spins cant when they lie along some of these directions. The projected form leaves out the energy of that canting, which can exceed the whole anisotropy, and reverse its sign.", "The finest k-mesh has 6,912 points. The directions' energies are summed on it by tetrahedra, which have no smearing but converge more slowly with the k-mesh. The density, the spin and orbital moments and the elements' shares have a Gaussian smearing of 0.1 eV. The PAW data and the cutoff, of 561 eV, are the defaults of the DFT code."]}, "run_times": {"this_property": ["r²SCAN single point (12 atoms, 256 k-points, spin-polarised): 49 s on 4 vCPUs (Intel Xeon).", "NumPy and SciPy, dipolar sum over the spin density: 6 s on 4 vCPUs (Intel Xeon).", "r²SCAN single point with force-theorem magnetic anisotropy, continued from the converged state, 2 runs (12 atoms, 256 k-points, spin-polarised): 4.9 min (2,048-point k-mesh for the non-self-consistent bands) and 12 min (6,912-point k-mesh for the non-self-consistent bands) on 4 vCPUs (Intel Xeon).", "Together these used 72 vCPU-minutes."]}}